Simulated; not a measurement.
{"what": "Modifying a surface, as before an etch: O replaced by 2 F, on fluorinated α-Al₂O₃(0001), with 15.3 bridging F per nm²", "coverage": "4 exchanges in the cell, which is 2.9 per nm², or 4/7 for each (1×1) cell of the unreconstructed face", "series": "The coverage changes, through 1, 2, 3, 4 and 6 in the cell.", "method": "Plane-wave PAW DFT in our DFT code, with a smooth cutoff centred on 570 eV, a Γ-centred 2×2 mesh, a dipole correction, and Gaussian smearing of 0.02 eV, extrapolated to zero. Slabs and gases were relaxed in r²SCAN+rVV10. RPBE, rev-vdW-DF2 and HSE06 are single points on the r²SCAN+rVV10 structures and lattice, and of those only rev-vdW-DF2 has dispersion. The cell keeps the untreated lattice, so a modified layer can be strained. Energies have no zero-point, thermal or spin–orbit terms, and none is a barrier. Each slab's energy had a search for lower electronic states, spin-polarised ones included (a lighter one in HSE06). Each gas is the lowest of a few shapes, in each functional's own lowest spin, which needn't be the measured ground state.", "starting_surface": "Al₄₂F₄₂O₄₂, over 137.0 Å². The slab was cut from the bulk crystal, with 4 Al–O₃–Al layers, of which the lowest is held. Each outer Al and its three O were replaced by three F. Its back has the same ending, which is held too.", "search": "Basin hopping with short anneals, on the learned potentials PET-MAD-XS and PET-MAD-S (1.6), which have no spin, tried 7,676 structures, with the added atoms on the surface, in its bonds and beneath it. From the lowest, 200 more were tried on another learned potential. The surface's own atoms could move, but none was added or lost beyond the exchange, which fixes only the net composition. A structure didn't count if a molecule had come off, if two like added atoms had bonded, if one lay among the held atoms, or if it stood over 6 Å above the starting top. DFT calculated 17 of them and relaxed 16, with PET-MAD-S choosing the optimiser's steps. The lowest in this cell needn't be the real surface's form, nor one that it can reach.", "known_errors": "This surface's values haven't been checked against measurements. On elemental metals, r²SCAN+rVV10 overbound 14 measured adatoms by a mean 12% of their bonds (0.41 eV), and RPBE erred by 5%. Against nine measured enthalpies of reactions among main-group gases, the bare electronic energies were off by a mean 2% (0.16 eV) in r²SCAN+rVV10, 8% in RPBE, 5% in rev-vdW-DF2 and 2% in HSE06. Against four of tungsten's fluorides, which also lack spin–orbit coupling, r²SCAN+rVV10 overbound by a mean 7% (0.9 eV). Removal energies haven't been checked against measurements, and aren't etch rates. They can jump by several eV between coverages, with how well the hole heals. Of about 1,600 whose remaining atoms another calculation also reached, a fifth were over 10% lower with the rest in its lowest known form. RPBE's removal energies can be far below the others'. In one test each on Si, TiN and HfO₂, relaxing the slabs in RPBE at its own volume raised them by 1, 5 and 19% (up to 0.65 eV), which closed under a fifth of that difference. A second search, twice as hard and from another seed, ended over 0.05 eV a cell above or below the first in 3 of 78 plain overlayers, and in 33 of 76 rebuilt layers. Those 33 differed by a median 3% of the mean reaction energy (0.04 eV), and four by over 10%. On the same structures and one k-point, VASP differed from our DFT code by a mean 0.7% in both 173 reaction energies (0.01 eV) and 100 removal energies (0.03 eV). Lower structures can still have been missed. A rebuilt layer's shift of levels depends on the structure that its search ended in, which all the methods share. In 76 such layers a second search moved it by a mean 22% (0.24 eV) in r²SCAN+rVV10, and by up to 2 eV, with a change of sign. It moved 78 plain overlayers' shifts by a mean 4%, and seven of those by 0.05 to 0.5 eV.", "lowest_structure_in_r²SCAN+rVV10": "Back bonds broken in the cell, besides those of the atoms that were exchanged: 2. Added atoms that lie beneath a neighbour: 2. Atoms other than H, N, O, S and halogens that lie over 1.2 Å from the starting places that they best match: 2 Al (up to 2.6 Å; 2 lifted by over 1.5 Å, and at most 2.5).", "reaction_energies_eV (negative is downhill)": [{"reaction": "O(surface) + 2 HF(g) → 2 F(surface) + H₂O(g)", "mean_from_the_starting_surface": {"r²SCAN+rVV10": -0.59, "RPBE": -0.47, "rev-vdW-DF2": -0.49, "HSE06": -0.43}, "methods_on_its_sign": "they agree", "mean_from_3_to_4_in_the_cell": {"r²SCAN+rVV10": -0.51, "RPBE": 0.02, "rev-vdW-DF2": -0.3, "HSE06": -0.16}}, {"reaction": "O(surface) + F₂(g) → 2 F(surface) + 1/2 O₂(g)", "mean_from_the_starting_surface": {"r²SCAN+rVV10": -3.73, "RPBE": -3.51, "rev-vdW-DF2": -3.48, "HSE06": -3.63}, "methods_on_its_sign": "they agree"}], "taking_off_an_atom": {"about": "The energy to take one atom of the surface into the gas, alone or with ligands from within 5 Å. PET-MAD-S ranked up to 12 unlike atoms that have enough within that reach, mostly with only their own and the nearest others, and DFT relaxed what the easiest of those left behind. That had no further search, so each value is an upper bound on its reaction's energy in this cell. A lone atom was taken from a modified site. Bonds and moves are net changes, since a like atom can drop into the hole. Only these products were tried.", "from_this_surface": [{"leaves_as": "AlF₃(g)", "its_unpaired_electrons_in_r²SCAN+rVV10": 0, "energy_eV": {"r²SCAN+rVV10": 2.94, "RPBE": 1.44, "rev-vdW-DF2": 2.35, "HSE06": 2.32}, "methods_on_the_sign": "they agree", "bonds_cut": {"Al–F": 5}, "net_bonds_gained_by_the_rest": {"Al–F": 1}, "its_ligands": "It had 3 of its 3 ligands already.", "atoms_tried": 4, "largest_move_of_the_rest_Å": 1.21}]}, "the_modified_layer": {"about": "All in r²SCAN+rVV10, as means over each group. For the surface's own atoms, two numbers are the values before and after the modification. Bonds are judged by distance. A back bond joins two of the starting surface's atoms, other than H and terminal groups, and counts as broken once it's 25% longer or another atom has gone into it. ICOHP (more negative for a stronger covalent bond, and not a bond energy) and the bond order ICOBI come from our DFT code's own, still provisional projection, and compare only between bonds of the same elements. Bader's charges are left out where their basins are in doubt. Löwdin's depend on the projection, and show only trends.", "added_atoms": [{"atoms": "4 F, bonded to 2 Al", "height_over_those_Å": 0.87, "Bader_charge_e": -0.89, "Löwdin_charge_e": -0.46, "F–Al": {"length_Å": 1.823, "range_Å": [1.76, 1.94], "ICOHP_eV": -4.97, "ICOBI": 0.36}}, {"atoms": "2 F, bonded to 1 Al", "height_over_those_Å": 1.3, "Bader_charge_e": -0.87, "Löwdin_charge_e": -0.55, "F–Al": {"length_Å": 1.643, "ICOHP_eV": -7.8, "ICOBI": 0.65}}, {"atoms": "2 F, bonded to 3 Al, with at least one of those over 0.6 Å above it", "height_over_those_Å": 0.31, "Bader_charge_e": -0.92, "Löwdin_charge_e": -0.42, "F–Al": {"length_Å": 1.952, "range_Å": [1.84, 2.11], "ICOHP_eV": -3.77, "ICOBI": 0.27}}], "lowest_and_highest_added_atom_over_the_starting_top_Å": [-2.22, 2.74], "mean_distance_to_the_nearest_like_added_atom_Å": {"F": 2.7}, "the_surface's_atoms": [{"atoms": "9 Al, bonded to 1 F of the added atoms", "rise_Å": 0.07, "Bader_charge_e": [2.6, 2.61], "change_of_Löwdin_charge_e": 0.04, "back_bonds_an_atom": {"before": 6.0, "kept": 4.9, "broken": 0.1, "lost_in_the_exchange": 1.0}, "kept_back_bonds": {"to": "F, O", "length_Å": [1.894, 1.884], "ICOHP_eV": [-4.73, -4.9], "ICOBI": [0.385, 0.403]}}, {"atoms": "1 Al, bonded to 2 F of the added atoms", "rise_Å": 0.06, "Bader_charge_e": [2.6, 2.61], "change_of_Löwdin_charge_e": 0.05, "back_bonds_an_atom": {"before": 6.0, "kept": 4.0, "lost_in_the_exchange": 2.0}, "kept_back_bonds": {"to": "O", "length_Å": [1.878, 1.86], "ICOHP_eV": [-5.05, -5.34], "ICOBI": [0.428, 0.455]}}, {"atoms": "1 lifted Al, bonded to 2 F of the added atoms", "rise_Å": 1.97, "Bader_charge_e": [2.62, 2.64], "change_of_Löwdin_charge_e": 0.15, "back_bonds_an_atom": {"before": 6.0, "kept": 3.0, "broken": 1.0, "lost_in_the_exchange": 2.0}, "kept_back_bonds": {"to": "F", "length_Å": [1.757, 1.795], "ICOHP_eV": [-5.74, -5.18], "ICOBI": [0.405, 0.385]}}, {"atoms": "1 lifted Al, bonded to 3 F of the added atoms", "rise_Å": 2.55, "Bader_charge_e": [2.62, 2.64], "change_of_Löwdin_charge_e": 0.15, "back_bonds_an_atom": {"before": 6.0, "kept": 3.0, "lost_in_the_exchange": 3.0}, "kept_back_bonds": {"to": "F", "length_Å": [1.845, 1.908], "ICOHP_eV": [-4.83, -4.08], "ICOBI": [0.34, 0.296]}}], "broken_back_bonds_in_the_cell": 2}, "levels_eV": {"about": "The edges are the highest filled and lowest empty levels on the mesh, from the vacuum over the top face. The whole slab's are often states of its untreated back. They are a thin slab's, which may be surface states, and aren't the bulk's ionisation energy or electron affinity.", "edges": {"r²SCAN+rVV10": {"before": {"whole_slab": [-9.32, -1.61]}, "after": {"whole_slab": [-9.72, -2.73]}}, "HSE06": {"before": {"whole_slab": [-10.19, -1.5]}, "after": {"whole_slab": [-10.68, -2.59]}}}, "rise_of_the_vacuum_level_over_the_held_atoms'_potential": {"r²SCAN+rVV10": 1.02, "RPBE": 1.01, "rev-vdW-DF2": 1.0, "HSE06": 1.02}}, "other_structures": {"others_that_r²SCAN+rVV10_relaxed_to_within_0.01_to_0.2_eV_a_cell": 5, "some_with_other_sites_or_bonds (which needn't be the next lowest)": [{"r²SCAN+rVV10_energy_above_this_one_eV_a_cell": 0.09, "added_atoms": "3 F bonded to 1 Al; 3 F bonded to 2 Al; 2 F bonded to 3 Al, with at least one of those over 0.6 Å above it. Broken bonds of the surface's own: 3."}]}, "structure": {"about": "Relaxed in r²SCAN+rVV10, in Cartesian Å, and without its 28 deepest atoms.", "cell": [[12.576, 0.0, 0.0], [-6.288, 10.891, 0.0], [0.0, 0.0, 26.0]], "added": ["F -3.50 6.67 11.05", "F -1.32 10.46 10.70", "F -1.20 7.88 10.27", "F -1.50 5.31 9.79", "F 8.26 7.24 6.22", "F -0.55 10.42 6.18", "F -2.32 5.08 6.15", "F -1.40 8.02 6.09"], "others": ["Al -2.55 6.80 9.71", "Al -1.62 9.45 9.45", "F -3.06 8.48 9.05", "F 8.70 6.00 8.57", "F 0.58 4.39 8.40", "F 2.23 9.22 8.35", "F 1.67 6.62 8.33", "F 6.19 5.09 8.33", "F 5.12 2.81 8.32", "F -2.19 10.75 8.32", "F 3.07 4.54 8.32", "F 7.08 0.42 8.31", "F 7.62 3.05 8.30", "F 4.25 7.45 8.30", "F 2.60 1.87 8.30", "F -4.75 10.54 8.30", "F -0.30 9.10 8.30", "F 5.29 9.74 8.29", "F 9.65 1.32 8.28", "F -0.46 1.52 8.28", "F 6.77 7.72 8.27", "F -1.98 3.64 8.13", "Al -0.98 5.08 8.06", "F -1.61 6.69 8.03", "Al 7.30 6.21 7.57", "Al 3.59 3.07 7.50", "Al 2.71 7.76 7.49", "Al 8.13 1.58 7.48", "Al 0.03 0.03 7.48", "Al 0.93 9.84 7.23", "Al 6.29 3.65 7.19", "Al 1.75 5.15 7.17", "Al 2.80 0.38 7.16", "Al 5.42 8.30 7.15", "Al 10.84 2.15 7.10", "O 0.12 5.66 6.36", "O 7.53 4.84 6.29", "O 1.29 8.28 6.27", "O 8.37 0.11 6.26", "O 2.95 6.33 6.25", "O 4.71 4.08 6.25", "O 2.21 3.58 6.25", "O 3.81 8.73 6.25", "O 3.91 1.66 6.25", "O 6.71 2.07 6.24", "O 5.84 6.70 6.24", "O 11.20 0.48 6.23", "O 1.14 0.92 6.23", "O 6.57 9.44 6.22", "O 9.20 2.52 6.20", "O -0.60 3.17 6.14", "O -3.19 9.82 6.13", "Al 4.48 5.71 5.45", "Al 3.61 10.37 5.44", "Al 0.92 2.55 5.43", "Al 0.02 7.24 5.41", "Al -4.49 8.90 5.39", "Al 8.95 4.13 5.37", "Al 5.41 1.15 5.37", "Al -0.85 4.61 4.99", "Al -1.86 9.34 4.94", "Al 3.58 3.13 4.90", "Al 2.70 7.79 4.89", "Al 8.11 1.56 4.88", "Al 12.57 0.01 4.88", "Al 7.13 6.21 4.86", "O -1.10 6.28 4.11", "O 8.69 5.60 4.09", "O 1.39 6.78 4.09", "O 4.31 0.09 4.08", "O 4.22 7.14 4.07", "O -3.12 8.31 4.07", "O 6.98 7.85 4.07", "O 3.38 4.75 4.07", "O 2.48 9.41 4.07", "O 0.65 4.05 4.07", "O -0.29 8.73 4.07", "O 2.30 2.11 4.07", "O 4.98 9.89 4.07", "O 7.86 3.20 4.06", "O 9.61 0.92 4.06", "O 6.79 0.58 4.06", "O 10.36 3.68 4.06", "O 5.87 5.21 4.06", "O 5.11 2.50 4.06", "O -0.20 1.61 4.03", "O -4.79 10.26 4.03", "Al -2.68 6.73 3.17", "Al 0.89 9.85 3.16", "Al 10.79 2.08 3.15", "Al 1.79 5.18 3.15", "Al 2.70 0.52 3.15", "Al 5.39 8.30 3.15", "Al 6.29 3.63 3.13"]}, "run_times": ["r²SCAN+rVV10 relaxation of the starting surface in our DFT code, with other functionals' single points (126 atoms): 353 s on 16 vCPUs (AMD EPYC).", "r²SCAN+rVV10 relaxations of a gas in our DFT code, with other functionals' single points, 5 runs (2 to 4 atoms): 85 to 1,851 s each on 8 vCPUs (AMD EPYC).", "relaxations with the treatment undone, on the learned potential PET-MAD-S (1.6): 180 s on 16 vCPUs (AMD EPYC).", "HSE06 single points in our DFT code, from r²SCAN+rVV10's states (126 atoms): 35 s on one H100.", "basin hopping on the learned potentials PET-MAD-XS and PET-MAD-S (1.6), 2 runs (130 atoms): 2,489 to 3,245 s each on 16 vCPUs (AMD EPYC).", "random changes to structures, with no calculation: 11 s on 4 vCPUs (AMD EPYC).", "relaxations with a learned potential, and not DFT (130 atoms): 36 s on one shared H100.", "r²SCAN+rVV10 relaxations of a coverage's candidates in our DFT code, with other functionals' single points (130 atoms): 1,365 s on 16 vCPUs (AMD EPYC).", "r²SCAN+rVV10 relaxations of the surfaces that products leave behind, in our DFT code, with other functionals' single points (126 atoms): 437 s on 16 vCPUs (Intel Xeon).", "HSE06 single points in our DFT code, from r²SCAN+rVV10's states (130 atoms): 46 s on one H200."]}